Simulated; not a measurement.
{"material": "amorphous SiO₂/largely crystalline HfO₂ with an oxide layer of 50% La and 50% Lu, at 10.9×10¹⁴ cations/cm²", "family": "thinner and thicker dipole layers between amorphous silica and largely crystalline hafnia", "design": {"dopant": "La", "codopant": "Lu", "share": 50, "cations": 12}, "added_cations_1e14_per_cm2": {"La": 5.44, "Lu": 5.44}, "method": "Learned potentials made this structure. NEP89 quenched the two films, and PET-MAD relaxed them, and then, with every mass set to 25 u, melted the middle of the stack at 5000 K, held it at 3200 K for 4.5 ps, cooled it to 1400 K in 9 ps and then to 100 K, and relaxed it. r²SCAN at 500 eV (PAW, Γ point, dipole correction) then relaxed it for up to 12 steps, towards 0.12 eV/Å. Atoms tagged 0 stayed where the potentials put them, and those tagged 2 moved as one body. The undoped stacks' and crystalline oxides' values were calculated beforehand in the DFT code, with the same PAW files. A threshold shift is the vacuum step of a blank, which is the same stack with a layer of HfO₂, less this stack's. The blank's layer has as many cations as this one. What HSE06 adds to the blank is taken from a blank with eight. No cell was tested for whether bonds still join the silica to the hafnia.", "check_against_measurements": "At this dose the method failed its check. With La, Al and Y, mean shifts from the blank were 0.37 V off, where predicting no shift gives 0.29, though the three came out in the measured order. From the stack with no layer, which wasn't the check's zero, they were 0.20 V off. The measured values were interpolated or scaled from other doses, and the other elements and quantities are unchecked at this one. Measured with La alone, in other stacks: −55 mV for each 10¹⁴/cm² (Suarez-Segovia et al., IEEE Electron Device Letters), and −0.35 V from a cap of unknown dose (Sato et al., VLSI Symposium 2008). No measured shift was compared for Lu.", "limits": "There is no silicon channel, gate metal or fixed charge, and the layer was put at the interface by hand. The potentials have no explicit long-range electrostatics. PET-MAD's energies favour large dipoles more than r²SCAN's do, so it probably exaggerates differences between layers. The slab's free faces can set its gap. The melt's height is fixed by an assumed volume for each oxide, which the added thickness mostly repeats.", "note": "This is one small glass. Its step scatters from glass to glass by 0.6 to 1.2 V, depending on the layer, so only the mean of many is a prediction. A state's shares are as the DFT code divides it among the atoms, and another division would give other shares.", "zero_of_the_shifts": "The blank only adds HfO₂ to HfO₂, which should shift nothing, yet its vacuum step lies 0.41 ± 0.05 V from that of the stack with no layer, for an unknown cause. So the zero of these shifts is unsure by about that much, and those from the blank were mostly more negative than the measured ones.", "threshold_shift_of_all_cells_V": {"mean": -0.626, "standard_error": 0.07, "cells": 127, "mean_from_the_stack_with_no_layer": -0.213}, "r2SCAN": {"vacuum_step_hafnia_less_silica_eV": 0.248, "slab_gap_eV": 3.849, "highest_filled_state_shares": {"Si": 0.0, "O": 0.95, "Hf": 0.04, "Lu": 0.0, "La": 0.0}, "lowest_empty_state_shares": {"Si": 0.07, "O": 0.56, "Hf": 0.01, "Lu": 0.06, "La": 0.3}, "threshold_shift_V": -1.911, "largest_force_left_eV_per_angstrom": 0.912, "dopants": {"La": {"effective_coordination_number": 4.6, "oxygen_bond_angstrom": 2.367, "share_of_its_oxygens_on_Si": 0.46, "share_of_its_oxygens_on_Hf": 0.42}, "Lu": {"effective_coordination_number": 5.22, "oxygen_bond_angstrom": 2.196, "share_of_its_oxygens_on_Si": 0.44, "share_of_its_oxygens_on_Hf": 0.48}}, "Si_O_Si_bridges": 40, "oxygens_on_one_Si": 16, "O_O_bonds": 0}, "structure_from_the_learned_potentials": {"cell_angstrom": [10.5, 10.5, 30.0], "elements": "Si O O Si O O O O O O O O O O Si O O O O Si O Si O Si O O O Si O O Si O Si Si O O O O O Si O O Si Si Si Si Si O O O O O O Si Si O O O Si Si Si Si O O O O O O Si Si O O O O O Hf O O Hf Hf O O O Hf Hf O Hf O Hf O O Hf O O O O O O O O O O Hf Hf O Hf O Hf Hf Hf O O Hf O O O O O O O O Hf O O O O O O Hf O O Hf O Hf Hf O Hf O Hf Hf Hf O O O Lu O La O La Lu O Lu O O Lu O O Lu La La O O O O O O O La O O O O Lu La", "tags": "011000001100101101111111010100100110011011101011111001101100001100000110122221121212221222111222221221211121111121112211121121211222111122212122111111111111111111111111111111", "positions_angstrom": [[5.218, 5.362, 7.77], [6.758, 7.249, 14.274], [9.231, 3.405, 8.988], [4.324, 3.213, 5.881], [1.137, 1.319, 5.697], [6.629, 0.207, 5.899], [0.399, 10.289, 7.851], [4.559, 6.758, 7.211], [3.158, 4.166, 9.857], [5.57, 2.063, 19.12], [2.836, 3.386, 5.239], [2.194, 7.564, 6.427], [0.903, 8.873, 9.873], [7.838, 1.337, 8.017], [1.837, 3.663, 9.048], [9.393, 5.811, 10.171], [4.456, 1.588, 6.01], [8.86, 9.236, 9.205], [4.653, 9.528, 10.565], [9.467, 0.547, 11.94], [5.592, 5.253, 9.355], [4.104, 10.107, 9.137], [3.093, 0.779, 9.467], [6.235, 4.262, 10.485], [0.028, 6.51, 5.278], [9.178, 9.46, 11.74], [10.154, 7.907, 7.432], [8.791, 5.365, 11.687], [5.563, 3.87, 5.005], [4.366, 4.037, 7.304], [9.462, 1.595, 14.772], [4.326, 9.26, 6.058], [7.028, 4.199, 5.707], [9.837, 4.901, 8.864], [7.182, 7.848, 10.748], [3.38, 8.829, 8.423], [7.637, 2.713, 5.915], [6.97, 10.45, 10.962], [5.171, 3.877, 11.628], [1.472, 2.885, 5.975], [9.372, 3.967, 12.134], [5.463, 9.432, 13.039], [5.505, 10.351, 11.729], [0.607, 7.782, 6.109], [8.342, 6.874, 14.452], [0.201, 0.11, 6.23], [7.992, 9.185, 10.603], [9.02, 6.56, 12.816], [0.569, 0.819, 11.962], [7.188, 5.224, 11.394], [3.617, 6.128, 11.687], [1.792, 2.91, 7.567], [9.182, 0.542, 5.918], [2.997, 4.667, 11.437], [8.239, 2.185, 9.354], [9.522, 5.233, 7.328], [6.906, 2.909, 9.934], [1.093, 2.719, 10.126], [10.381, 8.952, 8.664], [7.81, 1.194, 6.415], [5.103, 0.162, 6.451], [3.623, 8.076, 6.997], [0.953, 5.013, 8.88], [9.089, 1.303, 10.468], [5.194, 0.178, 8.059], [0.514, 9.245, 5.394], [6.644, 5.122, 7.002], [0.252, 3.848, 5.502], [9.777, 5.136, 5.741], [4.639, 2.724, 12.71], [8.412, 2.539, 15.525], [8.309, 4.967, 5.019], [7.254, 1.752, 21.036], [5.519, 8.347, 23.17], [5.52, 5.628, 22.986], [2.022, 6.882, 24.568], [2.021, 5.629, 22.986], [7.01, 10.496, 16.192], [9.049, 5.923, 20.881], [5.517, 1.627, 24.559], [7.3, 9.715, 21.246], [3.767, 0.334, 24.924], [3.741, 9.758, 21.3], [7.268, 9.465, 23.456], [0.269, 4.22, 23.474], [2.016, 3.102, 23.177], [0.273, 8.435, 19.51], [7.265, 2.774, 24.994], [9.016, 1.627, 24.562], [9.018, 3.105, 23.181], [9.031, 7.37, 19.36], [3.866, 3.254, 19.568], [2.043, 4.535, 19.354], [7.268, 8.029, 24.99], [2.012, 0.379, 22.973], [9.023, 5.633, 22.992], [9.015, 0.38, 22.973], [2.021, 8.349, 23.17], [8.523, 5.53, 15.264], [0.266, 2.774, 24.995], [5.517, 0.376, 22.972], [3.067, 9.768, 16.32], [3.768, 4.217, 23.466], [2.089, 0.663, 20.848], [0.306, 4.48, 21.325], [5.494, 5.958, 20.971], [3.77, 8.031, 24.989], [2.004, 5.868, 20.894], [7.351, 3.302, 19.589], [0.226, 3.233, 19.532], [7.166, 8.098, 17.352], [3.755, 4.452, 21.313], [5.519, 6.881, 24.569], [3.711, 6.997, 21.061], [7.088, 3.919, 17.564], [8.99, 2.06, 19.242], [7.265, 0.332, 24.929], [3.772, 5.586, 24.941], [4.072, 4.066, 17.538], [7.246, 7.026, 21.094], [5.531, 9.749, 19.271], [3.77, 9.465, 23.452], [7.345, 4.49, 21.327], [0.456, 3.09, 17.52], [7.27, 5.586, 24.946], [4.118, 6.865, 16.74], [9.02, 8.352, 23.178], [0.124, 9.689, 21.166], [8.964, 0.61, 20.736], [5.519, 3.101, 23.174], [0.277, 5.586, 24.949], [2.015, 1.627, 24.561], [9.11, 4.586, 19.377], [5.546, 0.622, 20.772], [7.195, 8.423, 19.544], [5.569, 4.599, 19.529], [0.27, 9.467, 23.454], [0.264, 0.332, 24.929], [9.022, 6.884, 24.574], [8.626, 9.409, 16.796], [7.268, 4.219, 23.471], [0.343, 7.018, 21.061], [3.766, 2.775, 24.99], [0.274, 8.03, 24.988], [3.739, 8.495, 19.539], [0.234, 2.633, 14.504], [1.112, 7.306, 11.731], [3.843, 1.765, 21.038], [6.231, 2.28, 16.291], [0.707, 3.049, 12.414], [5.176, 2.755, 14.184], [5.726, 5.621, 17.622], [4.866, 1.315, 11.943], [9.934, 0.353, 15.703], [2.502, 5.522, 17.474], [1.416, 4.966, 11.772], [1.929, 7.164, 19.006], [9.944, 4.177, 16.009], [5.283, 8.852, 15.85], [1.495, 0.69, 17.261], [0.136, 9.021, 17.46], [3.071, 3.303, 12.486], [0.295, 1.708, 20.942], [2.19, 1.976, 19.175], [8.853, 1.142, 13.294], [8.7, 9.893, 18.976], [1.023, 5.718, 16.013], [5.624, 7.208, 12.216], [1.809, 8.129, 13.476], [1.952, 9.86, 19.28], [9.162, 8.121, 15.157], [5.534, 7.129, 19.211], [1.158, 0.674, 9.888], [1.298, 8.016, 15.605]]}, "structure_after_r2SCAN": {"cell_angstrom": [10.5, 10.5, 30.0], "elements": "Si O O Si O O O O O O O O O O Si O O O O Si O Si O Si O O O Si O O Si O Si Si O O O O O Si O O Si Si Si Si Si O O O O O O Si Si O O O Si Si Si Si O O O O O O Si Si O O O O O Hf O O Hf Hf O O O Hf Hf O Hf O Hf O O Hf O O O O O O O O O O Hf Hf O Hf O Hf Hf Hf O O Hf O O O O O O O O Hf O O O O O O Hf O O Hf O Hf Hf O Hf O Hf Hf Hf O O O Lu O La O La Lu O Lu O O Lu O O Lu La La O O O O O O O La O O O O Lu La", "tags": "011000001100101101111111010100100110011011101011111001101100001100000110122221121212221222111222221221211121111121112211121121211222111122212122111111111111111111111111111111", "positions_angstrom": [[5.218, 5.362, 7.77], [6.807, 7.242, 13.999], [9.319, 3.354, 8.904], [4.324, 3.213, 5.881], [1.137, 1.319, 5.697], [6.629, 0.207, 5.899], [0.399, 10.289, 7.851], [4.559, 6.758, 7.211], [3.158, 4.24, 9.816], [5.908, 1.908, 18.624], [2.836, 3.386, 5.239], [2.194, 7.564, 6.427], [0.88, 8.878, 9.887], [7.838, 1.337, 8.017], [1.859, 3.691, 9.018], [9.349, 5.797, 10.063], [4.456, 1.588, 6.01], [8.864, 9.298, 9.152], [4.661, 9.51, 10.546], [9.483, 0.571, 11.888], [5.573, 5.253, 9.344], [4.108, 10.102, 9.128], [3.104, 0.783, 9.429], [6.244, 4.263, 10.458], [0.028, 6.51, 5.278], [9.118, 9.493, 11.703], [10.154, 7.907, 7.432], [8.768, 5.311, 11.545], [5.563, 3.87, 5.005], [4.366, 4.037, 7.304], [9.679, 1.711, 14.623], [4.326, 9.26, 6.058], [7.028, 4.199, 5.707], [9.866, 4.874, 8.83], [7.185, 7.904, 10.612], [3.38, 8.829, 8.423], [7.637, 2.713, 5.915], [6.943, 10.536, 10.867], [5.247, 3.815, 11.604], [1.472, 2.885, 5.975], [9.29, 3.876, 11.923], [5.532, 9.538, 13.0], [5.5, 10.409, 11.666], [0.607, 7.782, 6.109], [8.388, 6.881, 14.2], [0.201, 0.11, 6.23], [7.96, 9.258, 10.521], [9.059, 6.491, 12.645], [0.597, 0.781, 11.91], [7.156, 5.286, 11.328], [3.662, 6.135, 11.647], [1.792, 2.91, 7.567], [9.182, 0.542, 5.918], [2.902, 4.782, 11.369], [8.287, 2.193, 9.324], [9.522, 5.233, 7.328], [6.976, 2.96, 9.878], [1.144, 2.738, 10.097], [10.381, 8.952, 8.664], [7.81, 1.194, 6.415], [5.103, 0.162, 6.451], [3.623, 8.076, 6.997], [0.972, 5.025, 8.819], [9.164, 1.282, 10.384], [5.194, 0.178, 8.059], [0.514, 9.245, 5.394], [6.644, 5.122, 7.002], [0.252, 3.848, 5.502], [9.777, 5.136, 5.741], [4.551, 2.723, 12.588], [8.62, 2.618, 15.393], [8.309, 4.967, 5.019], [7.534, 1.591, 20.547], [5.803, 8.194, 22.605], [5.804, 5.475, 22.421], [2.307, 6.729, 24.002], [2.306, 5.476, 22.421], [7.332, 10.488, 15.767], [9.331, 5.771, 20.294], [5.801, 1.474, 23.994], [7.579, 9.555, 20.7], [4.052, 0.181, 24.359], [4.039, 9.61, 20.715], [7.552, 9.312, 22.891], [0.554, 4.067, 22.908], [2.301, 2.949, 22.612], [0.528, 8.309, 19.015], [7.55, 2.621, 24.428], [9.3, 1.474, 23.997], [9.303, 2.952, 22.616], [9.313, 7.203, 18.791], [4.168, 3.084, 19.107], [2.368, 4.397, 18.818], [7.552, 7.876, 24.425], [2.297, 0.225, 22.408], [9.307, 5.48, 22.427], [9.3, 0.227, 22.408], [2.305, 8.196, 22.604], [8.479, 5.607, 15.114], [0.551, 2.62, 24.43], [5.802, 0.223, 22.407], [3.6, 9.505, 16.326], [4.053, 4.064, 22.901], [2.382, 0.511, 20.344], [0.559, 4.341, 20.743], [5.707, 5.863, 20.401], [4.055, 7.877, 24.423], [2.284, 5.791, 20.309], [7.609, 3.131, 19.122], [0.559, 3.047, 19.078], [7.525, 8.094, 16.877], [4.015, 4.341, 20.783], [5.804, 6.728, 24.004], [3.982, 6.901, 20.456], [7.375, 3.876, 17.151], [9.277, 1.96, 18.774], [7.55, 0.179, 24.364], [4.056, 5.432, 24.376], [4.38, 3.566, 17.005], [7.494, 6.856, 20.486], [5.85, 9.613, 18.704], [4.054, 9.312, 22.887], [7.698, 4.337, 20.742], [0.804, 2.981, 17.05], [7.554, 5.433, 24.381], [4.024, 6.284, 16.164], [9.304, 8.198, 22.613], [0.412, 9.542, 20.679], [9.257, 0.465, 20.245], [5.804, 2.948, 22.609], [0.561, 5.433, 24.384], [2.3, 1.474, 23.995], [9.479, 4.49, 18.67], [5.848, 0.43, 20.237], [7.482, 8.275, 18.982], [5.776, 4.458, 19.007], [0.555, 9.314, 22.889], [0.548, 0.179, 24.364], [9.306, 6.731, 24.009], [9.026, 9.378, 16.332], [7.553, 4.066, 22.906], [0.582, 6.878, 20.558], [4.051, 2.622, 24.425], [0.558, 7.877, 24.423], [3.984, 8.409, 18.879], [0.478, 2.608, 14.303], [0.875, 7.516, 11.94], [4.156, 1.613, 20.528], [6.383, 2.116, 15.972], [0.702, 3.116, 12.309], [5.048, 2.638, 14.073], [5.787, 5.402, 17.043], [4.711, 1.308, 11.804], [10.174, 0.421, 15.479], [2.489, 4.599, 16.717], [1.342, 5.112, 11.7], [2.142, 7.084, 18.517], [9.592, 4.325, 16.42], [5.698, 8.916, 15.515], [1.863, 0.509, 16.769], [0.49, 8.901, 16.945], [3.028, 3.407, 12.386], [0.582, 1.548, 20.47], [2.442, 1.844, 18.706], [8.904, 1.224, 13.22], [9.08, 9.744, 18.523], [0.893, 5.608, 15.814], [5.564, 7.291, 12.035], [2.095, 8.171, 13.446], [2.164, 9.753, 18.79], [9.256, 8.169, 14.678], [5.773, 6.993, 18.542], [1.166, 0.686, 9.849], [2.001, 7.609, 15.623]]}, "run_times": ["melt and quench of 2 cells with the learned potential PET-MAD, 64 runs (174 atoms): 2,757 to 5,370 s each on 4 vCPUs (AMD EPYC, Intel Xeon).", "r²SCAN relaxation, 128 runs (174 atoms): 119 to 1,285 s each on 16 vCPUs (AMD EPYC, Intel Xeon).", "HSE06 single point, 3 runs (174 atoms): 583 to 1,109 s each on 16 vCPUs (AMD EPYC, Intel Xeon)."]}